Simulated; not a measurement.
{"formula": "NpH2", "space_group": "Fm-3m", "property": "Bader charges", "method": {"name": "r²SCAN, with Bader's analysis of the density", "program": "our DFT code", "known_error": "In our tests on over 100 crystals, our DFT code's and VASP's mean charges of an element differed by 0.01 e in the median, and by about 0.3 e at most, in perchlorates, where our DFT code's match a calculation with all the electrons."}, "notes": ["A Bader charge is not an oxidation state: in a salt it's usually smaller, and in an alloy it also counts how the atoms share the space.", "Our own script averages the atoms' charges, and gives any maximum of the density on a bond between two like atoms of a non-metal or metalloid to those atoms.", "Electrons between the atoms, as in an electride, count as an atom's unless the density has a maximum there.", "The values leave out spin–orbit coupling.", "The remaining notes are on the crystal's structure and ground state.", "A real form can lie above another if it is made at high pressure or temperature. DFT can also misrank two forms, as r²SCAN puts rutile above anatase, and hcp Co above bcc.", "A partly filled 5f shell has several states in r²SCAN, and a calculation can end in one that is up to 0.1 eV per atom above the lowest, with another gap and another ranking of the magnetic orders. In our tests, r²SCAN's volumes for metals with moments on uranium, plutonium or americium ran from 6% too small to 15% too large.", "The ground state's moments on neptunium are the spins alone, without the orbital moments that spin–orbit coupling brings. The real moments on neptunium, and their order, may be quite different, and in many such metals they vanish.", "DFT can miss strong correlation in the 5f bands of neptunium, so the real states at the Fermi level may be quite different.", "r²SCAN can give a metal moments that are too large, or that the real one lacks, and can choose the wrong order."], "caution": "The crystal's structure or ground state is in some doubt; see the notes after the results.", "structure": {"cell": {"a": 5.34}, "sites": [["Np", "4a", 0, 0, 0], ["H", "8c", 0.25, 0.25, 0.25]], "relaxed_in": "r²SCAN", "starting_structure": "a calculated one from the Materials Project"}, "values": {"mean_charges_e": {"Np": 1.47, "H": -0.74}, "mean_basin_volumes_Å3": {"Np": 22.7, "H": 7.7}}, "ground_state": {"method": "r²SCAN", "program": "our DFT code", "energy_above_hull_meV_per_atom": 20, "magnetic_order": "antiferromagnetic"}, "notes_on_the_results": {"notes": ["The remaining notes are on the crystal's structure and ground state.", "The crystal lies 20 meV per atom above another structure of this formula, one built by analogy with a form of ThH₂, in space group Fm-3m too but with its atoms arranged differently.", "In its magnetic order, a distortion strains the crystal by up to 1.5%, which is averaged out in the structure that is given.", "Spin–orbit coupling takes the ground state's density of states at the Fermi level from 0.28 to 0.35 per eV per atom."]}, "run_times": {"this_property": ["Our DFT code, r²SCAN single point with Bader charges (12 atoms, 2,048 k-points, spin-polarised): 27 s on 16 vCPUs (AMD EPYC)."]}}